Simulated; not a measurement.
{"formula": "Sr3ScAs3", "space_group": "Pnma", "property": "spin–orbit splittings at the band edges", "method": {"name": "r²SCAN with spin–orbit coupling", "program": "dft", "known_error": "In our tests on 11 semiconductors with no atom heavier than tellurium, r²SCAN's split-off energies were typically 5% under the measured ones (in Carrier and Wei, arXiv:cond-mat/0403409), while its gaps are usually too narrow, and its spin splittings have had only one test against measurement (Sakano et al., arXiv:1205.3005)."}, "notes": ["The bands, and so the gap, were made self-consistent with spin–orbit coupling, with no atom moved.", "The crystal has an inversion, which with time reversal keeps every level twofold, so no band's spins are split.", "Coordinates of k are in the reciprocal axes of the conventional cell.", "The remaining notes are on the crystal's structure and ground state.", "The gap in r²SCAN+rVV10 is typically 20 to 30% too narrow, by our tests."], "values": {"r²SCAN_gap_without_the_coupling_eV": 1.53, "r²SCAN_gap_with_the_coupling_eV": 1.5, "valence_top_at": "near k = (0.17, 0, 0.29)", "conduction_bottom_at": "zone-boundary point k = (0, 0.5, 0.5)", "valence_spin_splitting_meV": 0, "valence_spin_splitting_coefficient_α_eV_Å": 0, "conduction_spin_splitting_meV": 0, "conduction_spin_splitting_coefficient_α_eV_Å": 0}, "structure": {"cell": {"a": 12.827, "b": 4.489, "c": 14.332}, "sites": [["Sr", "4c", 0.0724, 0.25, 0.1], ["Sr", "4c", 0.2698, 0.25, 0.2905], ["Sr", "4c", 0.3496, 0.25, -0.0012], ["Sc", "4c", 0.0502, 0.25, 0.7033], ["As", "4c", 0.0408, 0.25, 0.3555], ["As", "4c", 0.0993, 0.25, 0.8828], ["As", "4c", 0.24, 0.25, 0.6301]], "relaxed_in": "r²SCAN+rVV10", "starting_structure": "a guess, made by putting other elements into another crystal's structure, and relaxing or resizing it with learned potentials"}, "ground_state": {"method": "r²SCAN+rVV10", "program": "dft", "energy_above_hull_meV_per_atom": 0, "magnetic_order": "none"}, "notes_on_the_results": {"notes": ["Without the coupling, neither edge is a threefold level that lies clear of the other bands, so no split-off energy is given."]}, "run_times": {"this_property": ["r²SCAN single point (28 atoms, 12 k-points): 15 s on 4 vCPUs (AMD EPYC).", "r²SCAN single point (28 atoms, 60 k-points): 17 s on 16 vCPUs (AMD EPYC).", "r²SCAN single point with band energies, 3 runs (28 atoms, 12 k-points): from 23 s (bands at 20 k-points) to 42 s (bands at 43 k-points) on 16 vCPUs (AMD EPYC), summing to 1.7 min.", "r²SCAN+SOC single point with band energies (28 atoms, 12 k-points, with a search for the band edges over many further k-points): 53 s on 16 vCPUs (AMD EPYC).", "Together these used 47 vCPU-minutes."]}}